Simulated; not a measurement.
{"formula": "SrAu2In2", "space_group": "P4/nmm", "property": "Mössbauer parameters", "of": {"nucleus": "197Au"}, "method": {"name": "r²SCAN", "program": "dft", "known_error": "Those of linear gold(I) were 11 to 38% too small, and those of square-planar gold(III) up to 1.9 mm/s off, most of all where the measured one is near zero."}, "notes": ["Spin–orbit coupling is left out, which can move the gradients at and beside Au and In. In our tests it moved some heavy elements' by next to nothing, and Bi's in Bi₂Se₃ by over half.", "The line was fitted to shifts from −1.47 to +2.45 mm/s, so one outside that range may be further off."], "caution": "Some of these results are doubtful; see the notes after them.", "structure": {"origin_choice": 2, "cell": {"a": 4.723, "c": 11.218}, "sites": [["Sr", "2c", 0.25, 0.25, 0.2424], ["Au", "2a", 0.75, 0.25, 0], ["Au", "2c", 0.25, 0.25, 0.634], ["In", "2b", 0.75, 0.25, 0.5], ["In", "2c", 0.25, 0.25, 0.8748]], "relaxed_in": "r²SCAN", "starting_structure": "a calculated one from the Alexandria database"}, "values": {"sites": {"Au1": {"isomer_shift_mm_per_s": null, "quadrupole_splitting_mm_per_s": 0.2, "Vzz_1e21_V_per_m2": 1.84, "asymmetry": 0, "Vzz_axis": "along c"}, "Au2": {"isomer_shift_mm_per_s": null, "quadrupole_splitting_mm_per_s": -0.08, "Vzz_1e21_V_per_m2": -0.8, "asymmetry": 0, "Vzz_axis": "along c (towards a neighbouring In)"}}}, "ground_state": {"method": "r²SCAN", "program": "dft", "energy_above_hull_meV_per_atom": 25, "magnetic_order": "none"}, "notes_on_the_results": {"notes": ["The parameters are for atoms at rest. Velocities are for the γ ray of 77.3 keV. The splitting has the sign of eQVzz, for the ground level's tabulated quadrupole moment Q of +547 mb (Stone, IAEA, INDC(NDS)-0833, 2021). A site's number counts its element's sites in the structure's order.", "At Au1 the isomer shift comes out as +3.62 mm/s.", "At Au1, a coarser mesh of k-points changes the quadrupole splitting by 0.03 mm/s.", "At Au2 the isomer shift comes out as +4.16 mm/s.", "At Au2, a coarser mesh of k-points changes the quadrupole splitting by 0.01 mm/s.", "By Löwdin's projections in the DFT code, Au1's d orbitals hold 9.67 electrons, and dxy + dx²−y² − (dxz + dyz)/2 − dz² is +0.01, with z along the axis of Vzz; Au2's d orbitals hold 9.63 electrons, and dxy + dx²−y² − (dxz + dyz)/2 − dz² is −0.01, with z along the axis of Vzz. These counts move charge from anions to cations, so they compare only between sites with like neighbours, and to about 0.03 electron. A positive imbalance makes Vzz more positive, but uneven p orbitals, which aren't counted, often outweigh it.", "The isomer shift is against a source in Pt, from the density at the nucleus by a straight line that is fitted to the measured shifts of 12 sites. It misses those by nearly a fifth of their range, so the shift isn't given as a value.", "The remaining notes are on the crystal's structure and ground state.", "The crystal lies 25 meV per atom above another structure of this formula, a measured one (COD 4308152) in space group Pnma."]}, "run_times": {"this_property": ["r²SCAN single point with electric field gradients (10 atoms, 1,620 k-points): 2.3 min on 4 vCPUs (Intel Xeon).", "r²SCAN single point with electric field gradients on a coarser k-mesh as a check (10 atoms, 768 k-points): 30 s on 4 vCPUs (Intel Xeon).", "r²SCAN single point (10 atoms, 384 k-points): 42 s on 4 vCPUs (Intel Xeon).", "Together these used 14 vCPU-minutes."]}}